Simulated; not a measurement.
{"formula": "HgAlCl5", "space_group": "P-1", "property": "Bader charges", "method": {"name": "r²SCAN+rVV10, with Bader's analysis of the density", "program": "our DFT code", "known_error": "In our tests on over 100 crystals, our DFT code's and VASP's mean charges of an element differed by 0.01 e in the median, and by about 0.3 e at most, in perchlorates, where our DFT code's match a calculation with all the electrons."}, "notes": ["Sites are numbered by element in the order of the structure's list, and are given only where an element's atoms differ by 0.05 e or more.", "A Bader charge is not an oxidation state: in a salt it's usually smaller, and in an alloy it also counts how the atoms share the space.", "Our own script averages the atoms' charges, and gives any maximum of the density on a bond between two like atoms of a non-metal or metalloid to those atoms.", "The values leave out spin–orbit coupling.", "The remaining notes are on the crystal's structure and ground state.", "The gap of a halide in r²SCAN+rVV10 is typically 25 to 35% too narrow, by our tests."], "caution": "The crystal's structure or ground state is in some doubt; see the notes after the results.", "values": {"mean_charges_e": {"Hg": 0.97, "Al": 2.46, "Cl": -0.69}, "charges_of_unlike_sites_e": {"Cl1": -0.41, "Cl2": -0.71, "Cl3": -0.8, "Cl4": -0.79, "Cl5": -0.72}, "mean_basin_volumes_Å3": {"Hg": 21.4, "Al": 4.6, "Cl": 32.9}}, "structure": {"cell": {"a": 6.603, "b": 7.217, "c": 9.297, "alpha": 111.62, "beta": 107.08, "gamma": 86.89}, "sites": [["Hg", "1a", 0, 0, 0], ["Hg", "1b", 0, 0, 0.5], ["Al", "2i", 0.4489, 0.6275, 0.2731], ["Cl", "2i", 0.1341, 0.9385, 0.7799], ["Cl", "2i", 0.2053, 0.3649, 0.6394], ["Cl", "2i", 0.3539, 0.748, 0.0886], ["Cl", "2i", 0.3328, 0.3283, 0.1976], ["Cl", "2i", 0.3523, 0.8013, 0.4863]], "relaxed_in": "r²SCAN+rVV10", "starting_structure": "a calculated one from the Alexandria database"}, "ground_state": {"method": "r²SCAN+rVV10", "program": "our DFT code", "energy_above_hull_meV_per_atom": 54, "magnetic_order": "none"}, "notes_on_the_results": {"notes": ["The basins leave out 3% of the cell, where the density is under 0.001 electrons per bohr³.", "The remaining notes are on the crystal's structure and ground state.", "The crystal's relaxation moved far from the starting structure."]}, "run_times": {"this_property": ["Our DFT code, r²SCAN+rVV10 single point with Bader charges (14 atoms, 120 k-points): 25 s on 16 vCPUs (Intel Xeon)."]}}